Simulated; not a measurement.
{"fragment": "N(CH3)2", "formula": "C2H6N", "covered_by": "C*, 12 in the cell, or 7.2 a nm²", "face": "Mo(321)", "about": "Part of a network of reactions for the thermal atomic layer deposition of Mo on itself. The slab was cut from the crystal at rev-vdW-DF2's lattice (a = 3.149 Å), and is 8.2 Å thick, with its lowest 45% of atoms held. It has narrow (110) terraces, between close-packed steps. In rev-vdW-DF2's tests of this slab with Cl, CO and an adatom, a finer k-mesh than the energies' moved an energy of adsorption by up to 0.02 eV (0.9%), a wider cell (where the site was the same) by 0.010 eV (0.5%), and more held layers by 0.007 eV (0.4%), where the percentages are of those energies' mean size.", "method": "Plane-wave PAW DFT in our DFT code. rev-vdW-DF2 made the structures and vibrations, from starts that learned potentials proposed, and r²SCAN+rVV10, optB88-vdW and RPBE are single points on those structures. optB88-vdW is close kin to rev-vdW-DF2, so their agreement shows little. RPBE has no dispersion, so it binds large fragments too weakly, to the slab and to each other. A star marks what is adsorbed. Energies are electronic, with no zero-point energy unless they say so. PET-MAD ran with D3 dispersion. The slab is Mo99, with its lowest 45 atoms held, in a cell of 1.67 nm² by 25 Å, with a dipole correction. Its k-mesh is 2×2 shifted for structures and 2×2 shifted for energies, which are extrapolated from a Gaussian smearing of 0.2 eV. Each energy had a search for lower electronic states. rev-vdW-DF2's also tested for a magnet, and the other methods have spin only where it found one. In a bond or a structure the slab's atoms are marked (s) and the layer's (l), and z is from the slab's highest atom under the layer alone. Atoms count as bonded within 1.22 times the sum of their covalent radii plus 0.1 Å, and hollows of different stacking aren't told apart. Wavenumbers are with the slab held still, so by the reduced mass the stretch of a bond to one of its atoms is too low, by up to about half where that atom is much the lighter. The layer is held still too, so the stretch of a heavy atom's bond to one of its light atoms can be several times too low. The layer's copies are spectators, and whatever the equation names is added to them. Every structure has that same count, which stay whole on the slab but are arranged anew, and its energy is taken against the layer alone, as its own search arranged it, which needn't be the lowest way. What is added can squeeze the spectators into the rest of a small cell, which can cost more than on a wide face at this coverage. Only a metal atom that is added, bare or in a complex, may bond to spectators, and not if one of its ligands is their like. Any other bond to one counts as another species, and so as another step. Whether such a layer would form, or last at a process's temperature, isn't tested here.", "the_layer_alone_in_rev-vdW-DF2": {"copies_by_their_bonds": {"C to 5 Mo": 9, "C to 4 Mo": 2, "C to 6 Mo": 1}, "it_rebuilds_the_face": "It moves atoms of the slab by up to about 1.2 Å."}, "known_errors": ["Against 9 binding energies of H, O and small molecules on Ru, Rh and Ir, derived from measurements, the mean absolute error was 0.33 eV (29% of the mean size) in rev-vdW-DF2, 0.49 (43%) in r²SCAN+rVV10, 0.33 (29%) in optB88-vdW and 0.29 (25%) in RPBE. In rev-vdW-DF2, all of them were too strong. RPBE's error is mostly that of NH₃ and two alkanes, which it binds too weakly or not at all. In rev-vdW-DF2, 7 differences between them of over 0.2 eV (0.61 on average) were 25% off, and 100% had the right sign. So rev-vdW-DF2 missed our pass mark (0.2 eV and 25%, with differences under 50% off and 85% right in sign). Trends between faces are barely tested. No measured case had a halogen, a precursor or a large ligand, or was on Mo or a compound.", "That check is of clean faces. Among spectators only two values were checked, water's binding among O on Ru and CO's barrier to burning among O on Rh (with 0.44 of a layer, against the measured 0.5), and the mean absolute error was 0.18 eV (20% of the mean size) in rev-vdW-DF2, 0.33 (37%) in r²SCAN+rVV10, 0.18 (21%) in optB88-vdW and 0.27 (30%) in RPBE. These are too few for a pass.", "A lower arrangement may exist. A fragment that is no step's reactant has seldom had such a start.", "Of 161 random states and tops on covered faces, a search twice as long from another seed found one lower by over 0.1 eV for 29 (18%), by 1.12 eV at most, and only a higher one for 25. It found one for 1 of the 2 that had none.", "In 14 random cases with no spin in the narrower cells, VASP's r²SCAN+rVV10 gave the saddles' heights over their two ends within 0.008 eV of this program's on average (1.0% of their mean size), and 0.04 eV at worst."], "search": "The learned potential PET-MAD relaxed 121 starts, and then 64 changes to the lowest. Some were set aside, as two spectators came within bonding distance (5 starts); it broke up (1 start). Another learned potential relaxed the lowest again. DFT relaxed 3 of the proposed structures.", "reaction": "2 CH4(g) + NH3(g) → N(CH3)2* + 2.5 H2(g)", "its_energy_eV": {"covered": {"rev-vdW-DF2": -0.42, "r²SCAN+rVV10": -0.28, "optB88-vdW": -0.49, "RPBE": 0.66, "range": "1.15 eV, 249% of their mean size (0.21 eV without RPBE)", "signs": "differ, but only by RPBE's"}, "clean": {"rev-vdW-DF2": 0.02, "r²SCAN+rVV10": 0.1, "optB88-vdW": -0.05, "RPBE": 1.08}}, "rise_from_the_clean_face_eV": {"rev-vdW-DF2": -0.44, "r²SCAN+rVV10": -0.38, "optB88-vdW": -0.44, "RPBE": -0.42, "range": "0.06 eV, 14% of their mean size (0.06 eV without RPBE)", "signs": "agree"}, "in_rev-vdW-DF2": {"bonded": "N to 2 Mo", "bonded_on_the_clean_face": "N to 2 Mo", "bonds_to_the_slab_Å": {"N5–Mo(s)": [2.09, 2.2]}, "own_bonds_Å": {"C1–H2": 1.1, "C1–H3": 1.1, "C1–H4": 1.1, "C1–N5": 1.48, "N5–C6": 1.48, "C6–H7": 1.1, "C6–H8": 1.1, "C6–H9": 1.1}, "bader_charge_e": -0.44, "bader_charges_e": {"C1": 0.3, "H2": 0.01, "H3": 0.01, "H4": 0.01, "N5": -1.12, "C6": 0.3, "H7": -0.0, "H8": 0.01, "H9": 0.03}, "work_function_eV": {"the_layer_alone": 4.58, "with_it": 4.21}, "wavenumbers_cm-1": "72 118 147 216 228 250 259 401 493 900 1007 1064 1099 1118 1205 1383 1407 1417 1428 1434 1445 2896 2904 2950 2960 3004 3029", "to_the_nearest_spectators_Å": ["N5–C(l) 3.02", "N5–C(l) 3.52", "N5–C(l) 3.65"], "structure_Å": "C1 0.00 0.00 2.55; H2 0.84 0.45 3.10; H3 0.37 -0.87 1.99; H4 -0.76 -0.34 3.28; N5 -0.58 0.99 1.62; C6 -1.12 2.14 2.39; H7 -1.87 1.78 3.12; H8 -0.30 2.64 2.93; H9 -1.59 2.86 1.72; Mo(s) -1.79 0.32 0.06; Mo(s) 0.60 1.37 -0.19; C(l) 0.64 3.35 0.18; C(l) -3.48 1.39 -0.35; C(l) -2.02 -1.60 -0.51"}, "notes": ["Some of the clean face's values are from a cell of another width."], "notes_on_the_results": {"doubts": ["N(CH3)2*, with the layer, moves an atom of the slab by about 1.3 Å, so it doesn't simply lie on the face as that was cut."]}, "run_times": ["a search for a fragment's layers with the learned potential PET-MAD (126 atoms): 3,997 s on 16 vCPUs (AMD EPYC).", "anneals by molecular dynamics, and relaxations with a learned potential, and not DFT (111 atoms): 139 s on one shared H100.", "relaxations with a learned potential, and not DFT, 2 runs (111 to 120 atoms): 2 s each on one shared H100.", "rev-vdW-DF2 relaxation of a slab in our DFT code, 7 runs (111 to 120 atoms): 225 to 393 s each on 16 vCPUs (AMD EPYC, Intel Xeon).", "rev-vdW-DF2 single point on a slab in our DFT code, with a search for lower electronic states, 4 runs (111 to 120 atoms): 193 to 681 s each on 16 vCPUs (AMD EPYC, Intel Xeon).", "a search for a fragment's poses with the learned potential PET-MAD (108 atoms): 503 s on 16 vCPUs (AMD EPYC).", "a search for a fragment's poses among spectators with the learned potential PET-MAD (120 atoms): 928 s on 16 vCPUs (AMD EPYC).", "r²SCAN+rVV10 single point on a slab in our DFT code, with a search for lower electronic states, 2 runs (111 to 120 atoms): 310 to 505 s each on 16 vCPUs (AMD EPYC).", "optB88-vdW single point on a slab in our DFT code, with a search for lower electronic states, 2 runs (111 to 120 atoms): 60 to 229 s each on 16 vCPUs (AMD EPYC, Intel Xeon).", "RPBE single point on a slab in our DFT code, with a search for lower electronic states, 2 runs (111 to 120 atoms): 67 to 70 s each on 16 vCPUs (AMD EPYC, Intel Xeon).", "rev-vdW-DF2 force constants of an adsorbate by finite differences in our DFT code, 2 runs (120 atoms): 1,634 to 3,009 s each on 16 vCPUs (Intel Xeon)."]}